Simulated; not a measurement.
{"formula": "Ac2NHTe", "space_group": "I-4m2", "property": "electric field gradients and quadrupole couplings", "method": {"name": "r²SCAN", "program": "dft", "known_error": "In our tests on 74 crystals, 83 quadrupole couplings of various elements lay typically 10% from the measured ones, and within 25% four times in five, though small ones can be far off."}, "notes": ["The gradients are for atoms at rest. Vzz is the tensor's principal value of largest size. A coupling is the size of eQVzz/h, for the isotope's tabulated quadrupole moment Q (Stone, IAEA, INDC(NDS)-0833, 2021).", "Spin–orbit coupling is left out, which can move the gradients at and beside Te. In our tests it moved some heavy elements' by next to nothing, and Bi's in Bi₂Se₃ by over half.", "We haven't compared a gradient at Ac with measurement, so the known error doesn't cover it.", "Our tests had no ²H, and no ¹⁴N in a molecule. Where water or a CH₃, NH₃ or NH₄ group turns, a measured coupling is an average, and can be far smaller."], "caution": "The crystal's structure or ground state is in some doubt; see the notes after the results.", "structure": {"cell": {"a": 4.191, "c": 13.946}, "sites": [["Ac", "4e", 0, 0, 0.3478], ["N", "2c", 0, 0.5, 0.25], ["H", "2d", 0, 0.5, 0.75], ["Te", "2a", 0, 0, 0]], "relaxed_in": "r²SCAN", "starting_structure": "a calculated one from the Alexandria database"}, "values": {"sites": {"Ac": {"Vzz_1e21_V_per_m2": -36.2, "asymmetry": 0.32}, "N": {"Vzz_1e21_V_per_m2": -0.41, "asymmetry": 0.0, "Vzz_axis": "along c", "isotope": "14N", "quadrupole_coupling_size_MHz": 0.205, "highest_NQR_line_MHz": 0.153}, "H": {"Vzz_1e21_V_per_m2": 0.0}, "Te": {"Vzz_1e21_V_per_m2": 3.74, "asymmetry": 0.0}}}, "ground_state": {"method": "r²SCAN", "program": "dft", "energy_above_hull_meV_per_atom": 0, "magnetic_order": "none"}, "notes_on_the_results": {"notes": ["By Löwdin's projections, N's p orbital along the axis of Vzz holds 1.36 electrons, and the two across it 1.34 each on average. These counts move charge from anions to cations, so they compare only between sites with like neighbours, and to about 0.03 electron. In our tests an imbalance of under 0.2 electron followed the gradient poorly.", "At H, Vzz is under 0.005 in size, and is counted as zero.", "The remaining notes are on the crystal's structure and ground state.", "Without spin–orbit coupling, a narrow gap in r²SCAN of a compound of Sb, Te, Hg or Tl can be too wide as well as too narrow."]}, "run_times": {"this_property": ["r²SCAN single point with electric field gradients (5 atoms, 400 k-points): 16 s on 4 vCPUs (Intel Xeon).", "r²SCAN single point (5 atoms, 400 k-points): 9 s on 4 vCPUs (AMD EPYC).", "Together these used 1.7 vCPU-minutes."]}}